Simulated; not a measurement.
{"property": "how strain changes a hop's barrier", "host": "zinc-blende InP", "formula": "InP", "defect": "Ti on a site of In paired with a vacancy of In", "symbol": "Ti_In–v_In", "method": "Plane-wave PAW DFT, in a supercell of 256 sites with one k-point away from Γ, Gaussian smearing of 0.01 eV and no symmetry, at 0 K and without vibrations, dispersion or spin–orbit coupling. The starts are the lowest form and the highest saddle of the lowest path for long-range travel that a search with elastic bands had found in r²SCAN, without strain and with an older build. That path keeps the vacancy within 5.8 Å of the guest. r²SCAN relaxed the atoms to 0.005 eV/Å without strain, and to 0.01 at each strain of the series. The saddle, to twice those forces, came from a minimum-mode search that tested its curvature and order once but not its ends, and was mostly followed by relaxations across that mode and our own Newton steps along it. HSE06 and PBEsol each moved the atoms again, without strain. Each method has its own lattice and elastic constants, and its cutoff's middle is 450 eV in r²SCAN, 390 eV in HSE06 and 390 eV in PBEsol. Each relaxed cell was searched for lower electronic states. A strained one starts from the unstrained structure and magnetic order, so another form may come lower under strain. Dipoles come from the stress less the perfect supercell's, averaged over the defect's own symmetry. Charged formation energies have Kumagai and Oba's correction, with r²SCAN's static permittivity and its slope in the strain. Their dipoles take the band edge's own slope, in place of the program's estimated offset. A barrier is a plain difference of energies.", "known_error": "This kind missed its check against measurements. The main methods missed five measured migration volumes, all small, by 93% of their mean size on average. Only one was in a host with a gap, germanium, where r²SCAN has the right sign but over twice the size. No saddle's anisotropy was checked. A migration volume can depend on the supercell's size, mostly in oxides and Ge. In r²SCAN a larger supercell changed 13 of 77 migration volumes by over 10% and 0.5 Å³, with a median of 19% among those. Ten of them were among the 32 in oxides, and two among the five in Ge.", "definitions": "Strain and stress are positive in tension. The conventional cell's a lies along x and its b in the plane of x and y, and tensors are listed as xx, yy, zz, yz, xz and xy. The elastic dipole is minus the formation energy's slope in the strain, with the atoms' chemical potentials fixed. The relaxation volume is that energy's slope in the pressure, where 1 Å³ is 6.24 meV/GPa. It's the crystal's change of volume at a fixed number of sites. An atom's listed neighbours are only its nearest, and may leave out bonds that are over about a tenth longer. So these volumes and the series leave out the new site that a vacancy's atom may take elsewhere, which its formation volume and enthalpy would include. A charged defect's values depend on where its electrons go, and have the Fermi level tied to the valence band's top unless they name the conduction band. Where a strain splits either edge, dipoles and slopes take its mean. The barrier is the saddle's energy over the lowest form's, which needn't lie beside it, and leaves out the defect's formation. The migration dipole is the saddle's less the mean over the lowest form's orientations, and a positive migration volume means that pressure raises the barrier. Under biaxial strain the crystal is a film on the named plane with a free face, and under uniaxial stress a bar along the named direction with free sides, both by linear elasticity. Slopes are for the printed orientation under each equivalent plane or direction. The series takes at each sign the one that lowers the energy most, as if the defect could turn, and does so for the form and the saddle separately, so it gives the easiest copy of this hop, which needn't be enough for long-range travel. The barrier's slopes hold only while a strain splits the lowest form's orientations by less than kT.", "notes": ["This charge needn't be the stable one at a given Fermi level."], "host_crystal": {"space_group": "F-43m", "a_b_c_Å": {"r²SCAN": [5.907, 5.907, 5.907], "HSE06": [5.902, 5.902, 5.902], "PBEsol": [5.878, 5.878, 5.878]}, "volume_per_atom_Å3": {"r²SCAN": 25.76, "HSE06": 25.7, "PBEsol": 25.39}, "bulk_modulus_GPa": {"r²SCAN": 68, "HSE06": 69, "PBEsol": 67}, "elastic_constants_in_r²SCAN_GPa": {"C11": 98, "C12": 53, "C44": 46}, "band_gap_eV": {"r²SCAN": 1.03, "HSE06": 1.36, "PBEsol": 0.57}, "gap_under_pressure_meV_per_GPa": {"r²SCAN": 85.5, "HSE06": 88.5, "PBEsol": 80.2}}, "lowest_form": {"charge": -2, "net_spin_μB": 0, "structure_in_r²SCAN": {"point_group_within_0.04_Å": "m", "in_words": "One Ti has 4 P at 2.30 to 2.46 Å, and lies on a site of In, which in the perfect crystal has 4 neighbours at a mean 2.56 Å. A site of In, which in the perfect crystal has 4 neighbours at a mean 2.56 Å, is empty, with 3 P at 2.23 to 2.24 Å and 1 P at 2.71 Å from its middle. The host's other largest moves are P by 0.32 Å, P by 0.32 Å and P by 0.32 Å.", "nearest_atoms_Å": ["Ti -1.47 -1.47 0.00", "P 0.18 2.77 1.28", "P 2.77 2.77 -1.30", "P 2.77 0.18 1.28", "P -0.18 -0.18 -1.38", "P -2.87 -0.04 1.41", "P -0.04 -2.87 1.41", "P -2.89 -2.89 -1.42"]}, "Bader_charges_and_volumes_in_r²SCAN": "Ti +1.61 e and 12.0 Å³; the perfect host's In +0.98 e and 21.6 Å³; the perfect host's P -0.98 e and 30.0 Å³", "elastic_dipole_eV": {"r²SCAN": [-10.7, -10.7, -11.4, 0.1, 0.1, -0.2], "HSE06": [-10.3, -10.3, -11.1, 0.2, 0.2, -0.1], "PBEsol": [-13.0, -13.0, -13.6, 0.3, 0.3, 0.0]}, "relaxation_volume_Å3": {"r²SCAN": -25.7, "HSE06": -24.4, "PBEsol": -31.7}, "relaxation_volume_with_the_Fermi_level_at_the_conduction_band_Å3": {"r²SCAN": -53.0, "HSE06": -52.8, "PBEsol": -57.4}}, "saddle": {"charge": -2, "net_spin_μB": 0, "structure_in_r²SCAN": {"point_group_within_0.04_Å": "1", "in_words": "One Ti has 4 P at 2.32 to 2.46 Å and 1 In at 3.27 Å, and lies on a site of In, which in the perfect crystal has 4 neighbours at a mean 2.56 Å. One In lies between the sites, with 1 P at 2.44 Å, 2 P at 2.65 to 2.75 Å and 1 Ti at 3.27 Å. A site of In, which in the perfect crystal has 4 neighbours at a mean 2.56 Å, is empty, with 2 P at 2.27 to 2.30 Å and 2 P at 2.56 to 2.71 Å from its middle. A site of In, which in the perfect crystal has 4 neighbours at a mean 2.56 Å, is empty, with 2 P at 2.22 to 2.33 Å, 1 P at 2.67 Å and 1 P at 3.30 Å from its middle. The host's other largest moves are P by 0.75 Å and P by 0.34 Å.", "nearest_atoms_Å": ["Ti -1.01 -2.15 -1.21", "In 0.12 0.30 0.63", "P 3.19 2.22 -2.46", "P -2.35 2.20 3.09", "P -0.05 2.73 0.75", "P 0.27 -0.70 -2.51", "P 3.12 -0.47 0.25", "P -2.38 -0.73 0.10", "P -2.46 -3.50 -2.63", "P 0.44 -3.46 0.27", "P 0.52 -0.63 3.08"]}, "Bader_charges_and_volumes_in_r²SCAN": "Ti +1.59 e and 11.6 Å³; In +0.96 e and 21.9 Å³", "elastic_dipole_eV": {"r²SCAN": [-12.3, -7.1, -11.6, -0.7, 1.2, -1.0], "HSE06": [-12.5, -6.9, -11.7, -0.7, 1.2, -1.0], "PBEsol": [-13.2, -9.4, -13.2, -0.8, 1.1, -0.8]}, "relaxation_volume_Å3": {"r²SCAN": -24.3, "HSE06": -24.0, "PBEsol": -28.6}, "relaxation_volume_with_the_Fermi_level_at_the_conduction_band_Å3": {"r²SCAN": -51.6, "HSE06": -52.4, "PBEsol": -54.4}}, "hop": {"largest_moves_between_its_ends": "In by (2.7, 0.0, -2.7) Å", "barrier_eV": {"r²SCAN": 1.53, "HSE06": 1.57, "PBEsol": 1.36}, "migration_dipole_eV": {"r²SCAN": [-1.3, 3.8, -0.7, -0.7, 1.2, -1.0], "HSE06": [-2.0, 3.7, -1.2, -0.7, 1.2, -1.0], "PBEsol": [0.0, 3.8, 0.0, -0.8, 1.1, -0.8]}, "migration_volume_Å3": {"r²SCAN": 1.4, "HSE06": 0.4, "PBEsol": 3.0}, "slopes_of_the_barrier": {"meV_per_%_of_biaxial_strain": {"(0 0 1)": {"r²SCAN": -33, "HSE06": -30, "PBEsol": -38}, "(0 1 0)": {"r²SCAN": 62, "HSE06": 71, "PBEsol": 43}, "(1 0 0)": {"r²SCAN": -46, "HSE06": -46, "PBEsol": -38}}, "meV_per_%_of_strain_under_uniaxial_stress": {"[1 1 0]": {"r²SCAN": -6, "HSE06": -5, "PBEsol": -10}, "[1 -1 0]": {"r²SCAN": -26, "HSE06": -25, "PBEsol": -27}, "[1 0 -1]": {"r²SCAN": 43, "HSE06": 48, "PBEsol": 32}, "[0 1 1]": {"r²SCAN": -16, "HSE06": -16, "PBEsol": -11}, "[0 1 -1]": {"r²SCAN": -30, "HSE06": -29, "PBEsol": -26}, "[1 0 1]": {"r²SCAN": 19, "HSE06": 23, "PBEsol": 10}}}, "classical_rates_with_an_assumed_prefactor_of_1e13_per_s": {"at_400_°C": {"log10_of_hops_per_s": {"r²SCAN": 1.5, "HSE06": 1.3, "PBEsol": 2.8}, "factor_at_1_GPa_of_pressure": {"r²SCAN": 0.86, "HSE06": 0.96, "PBEsol": 0.72}, "range_of_the_methods_in_decades": 1.5}}}, "agreement_of_the_methods": "Each of the defect's volumes and slopes has 3 methods. Of the 14 that aren't close to zero, they agree on every sign, and their range is a median 23% of the largest size.", "series_in_r²SCAN": {"hydrostatic_pressure": {"volume_change_%": [-1.5, 0.0, 1.5], "pressure_GPa": [1.06, 0.0, -0.99], "lowest_form": {"mean_distance_from_Ti_to_its_4_nearest_P_Å": [2.4, 2.409, 2.417], "mean_distance_from_an_empty_site_of_In_to_its_neighbours_Å": [2.301, 2.354, 2.407]}, "saddle": {"mean_distance_from_Ti_to_its_4_nearest_P_Å": [2.388, 2.396, 2.403], "mean_distance_from_an_empty_site_of_In_to_its_neighbours_less_any_that_has_left_its_site_Å": [2.515, 2.543, 2.572]}, "barrier_eV": [1.54, 1.53, 1.522]}, "biaxial_strain_on_(0 0 1)_unless_another_is_named": {"strain_%": [-2.0, -1.0, 0.0, 1.0, 2.0], "stress_GPa": [-1.98, -0.96, 0.0, 0.9, 1.75], "volume_change_per_unit_strain": 0.91, "lowest_form": {"plane": ["(0 1 0)", "(0 1 0)", null, "(0 0 1)", "(0 0 1)"], "mean_distance_from_Ti_to_its_4_nearest_P_Å": [2.398, 2.403, 2.409, 2.413, 2.418], "mean_distance_from_an_empty_site_of_In_to_its_neighbours_Å": [2.293, 2.323, 2.354, 2.388, 2.423]}, "saddle": {"plane": ["(0 1 0)", "(0 1 0)", null, "(1 0 0)", "(1 0 0)"], "mean_distance_from_Ti_to_its_4_nearest_P_Å": [2.387, 2.392, 2.396, 2.401, 2.407], "mean_distance_from_an_empty_site_of_In_to_its_neighbours_less_any_that_has_left_its_site_Å": [2.51, 2.527, 2.543, 2.567, 2.59]}, "barrier_eV": [1.421, 1.474, 1.53, 1.481, 1.411]}, "uniaxial_stress_along_[1 1 0]_unless_another_is_named": {"strain_%": [-1.0, 0.0, 1.0], "stress_GPa": [-0.94, 0.0, 0.91], "volume_change_per_unit_strain": 0.45, "lowest_form": {"direction": ["[1 0 -1]", null, "[1 -1 0]"], "mean_distance_from_Ti_to_its_4_nearest_P_Å": [2.406, 2.409, 2.412], "mean_distance_from_an_empty_site_of_In_to_its_neighbours_Å": [2.337, 2.354, 2.371]}, "saddle": {"direction": ["[1 0 -1]", null, "[0 1 -1]"], "mean_distance_from_Ti_to_its_4_nearest_P_Å": [2.395, 2.396, 2.398], "mean_distance_from_an_empty_site_of_In_to_its_neighbours_less_any_that_has_left_its_site_Å": [2.532, 2.543, 2.556]}, "barrier_eV": [1.49, 1.53, 1.504]}}, "run_times": ["r²SCAN relaxation and search for lower states of the perfect supercell, in the DFT code (256 atoms): 167 s on 32 vCPUs (AMD EPYC).", "r²SCAN relaxation and search for lower states, in the DFT code (255 atoms): 349 s on 32 vCPUs (AMD EPYC).", "r²SCAN relaxations and searches for lower states under strain of the perfect supercell, in the DFT code, 7 runs (256 atoms): 262 to 556 s each on 32 vCPUs (AMD EPYC).", "r²SCAN relaxations and searches for lower states under strain, in the DFT code (255 atoms): 4,610 s on 32 vCPUs (Intel Xeon).", "r²SCAN saddle search and search for lower states, in the DFT code (255 atoms): 1,422 s on 32 vCPUs (AMD EPYC).", "r²SCAN saddle searches and searches for lower states under strain, in the DFT code (255 atoms): 3,215 s on 32 vCPUs (AMD EPYC).", "HSE06 relaxation and search for lower states of the perfect supercell, in the DFT code (256 atoms): 72 s on one H200.", "HSE06 relaxation and search for lower states, in the DFT code (255 atoms): 2,272 s on 32 vCPUs (Intel Xeon).", "HSE06 saddle search and search for lower states, in the DFT code (255 atoms): 3,178 s on 32 vCPUs (AMD EPYC).", "PBEsol relaxation and search for lower states of the perfect supercell, in the DFT code (256 atoms): 129 s on 32 vCPUs (AMD EPYC).", "PBEsol relaxation and search for lower states, in the DFT code (255 atoms): 348 s on 32 vCPUs (Intel Xeon).", "PBEsol saddle search and search for lower states, in the DFT code (255 atoms): 556 s on 32 vCPUs (Intel Xeon)."]}